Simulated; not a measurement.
{"formula": "RuAsP", "space_group": "Pmn2_1", "property": "effective masses", "method": {"name": "r²SCAN without spin–orbit coupling or phonons, as the bare bands' conductivity masses, averaged over each edge's carriers at 300 K", "program": "The DFT code and BoltzTraP2 26.3.1", "known_error": "We have no test on the edges of a gap that may lie between d levels, whose masses depend strongly on the functional."}, "notes": ["A carrier's mass is the harmonic mean over directions.", "The distance to the next band is the least at one k-point, among the states within 0.1 eV of the edge.", "Coordinates of k are in the reciprocal axes of the conventional cell."], "caution": "Some of these results are doubtful; see the notes after them.", "structure": {"cell": {"a": 2.946, "b": 6.063, "c": 5.273}, "sites": [["Ru", "2a", 0, 0.236, 0], ["As", "2a", 0, 0.6229, 0.1542], ["P", "2a", 0, 0.8838, 0.8204]], "relaxed_in": "r²SCAN", "starting_structure": "a calculated one from the Open Quantum Materials Database"}, "values": {"electron_mass_mₑ": 0.74, "electron_masses_by_direction_mₑ": {"along c": 0.48, "along a": 0.69, "along b": 1.9}, "electron_density_of_states_mass_mₑ": 1.4, "effective_density_of_conduction_states_at_300_K_per_cm3": 4.1e+19, "conduction_bottom_at": "near k = (0.24, 0, 0)", "distance_to_the_next_conduction_band_eV": 0.28, "hole_mass_mₑ": 0.88, "hole_masses_by_direction_mₑ": {"along c": 0.7, "along b": 0.78, "along a": 1.4}, "hole_density_of_states_mass_mₑ": 1.5, "effective_density_of_valence_states_at_300_K_per_cm3": 4.7e+19, "valence_top_at": "near k = (0.2, 0.5, 0)", "distance_to_the_next_valence_band_eV": 0.0}, "ground_state": {"method": "r²SCAN", "program": "dft", "energy_above_hull_meV_per_atom": 6, "magnetic_order": "none"}, "notes_on_the_results": {"notes": ["HSE06 puts the valence top at zone-boundary point k = (0.5, 0.5, 0), so the holes' masses may differ from these.", "The gap of these bands, 0.50 eV, is well under HSE06's with spin–orbit coupling, 0.96, but HSE06 can overstate the gaps of such compounds, so either may be the nearer.", "The remaining notes are on the crystal's structure and ground state.", "In r²SCAN, a gap as narrow as this crystal's is often half the real one, or less."]}, "run_times": {"this_property": ["r²SCAN single point with band energies, 6 runs (6 atoms, 240 k-points): from 5 s (bands at 2 k-points) to 17 s (bands at 277 k-points) on 4 vCPUs (AMD EPYC), summing to 74 s.", "BoltzTraP2, band interpolation and Boltzmann transport (6 atoms, 4 bands, 588 irreducible k-points): 9 s on 4 vCPUs (AMD EPYC).", "Together these used 5.5 vCPU-minutes."]}}